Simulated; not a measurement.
{"material": "amorphous Ta₆₈Sr₃₂ oxide", "family": "amorphous high-κ oxides", "design": {"base": "Ta", "second": "Sr", "second_percent": 32, "third": null, "third_percent": 0, "fourth": null, "fourth_percent": 0, "nitrogen": 0}, "nominal_atomic_percent": {"O": 66.89, "Sr": 10.6, "Ta": 22.52}, "method": "One cell of this glass, which learned potentials quenched from the melt and DFT then relaxed. One cell's values scatter about the glass's. Springs kept the hot anions from pairing. So fast a quench leaves more disorder than a real glass has, and the composition may really crystallise or unmix. VASP then calculated the cells in r²SCAN+rVV10 at one k-point, without spin. A cell counts as relaxed if no force is over 0.15 eV/Å. A learned potential proposes how the ions follow a strain or a field, and directions in which it slides are pinned. That can leave one cell's modulus a fifth too high. The moduli are Voigt's averages, an upper bound. Neighbours are counted within 1.32 times the cation's usual distance to its three nearest anions, and their means are over the cations. The mean bond length averages each kind of bond's median. The formation energy is from the elements' crystals and molecules, whose runs had their own cutoff and k-meshes, with no correction. The electrons' responses are plain r²SCAN's. The spectrum is of independent electrons on a finer mesh, with the empty bands raised by HSE06's shift. Tauc's line is fitted where α is 30,000 to 200,000 per cm, and no gap is given where it ends well below the cells' lowest transitions. The index is at 633 nm, from ε∞ in a finite field, with that spectrum's dispersion.", "check_against_measurements": {"summary": "Against measurements on dense films and bulk glasses of oxides and oxynitrides, this method's mean error, and its root-mean-square error in a change, were: density 1% low and 5% (45 cases); Young's modulus 18% low and 21% (29 cases); index 1% high and 3% (34 cases); dielectric constant κ 3% low and 37% (76 cases); Tauc gap 13% low and 23% (31 cases, and 1 with no value). Over amorphous materials of all sorts, they were 1% high and 2% for 50 bond lengths, and 1% high and 13% for 53 coordination numbers. No formation energy or thermal conductivity was compared.", "properties": {"density": {"bar": "met", "least_change_taken_as_resolved": "12%"}, "Young's modulus": {"bar": "missed, with an error in a change of 21% (23% among films), against a bar of 11% and 64% for predicting no change", "least_change_taken_as_resolved": "26%"}, "refractive index": {"bar": "missed, with an error in a change of 4.1% among films, against a bar of 3.5% and 19% for predicting no change", "least_change_taken_as_resolved": "7%"}, "dielectric constant κ": {"bar": "missed, with an error in a change of 37% (45% among films), against a bar of 15% and 90% for predicting no change", "least_change_taken_as_resolved": "57%"}, "Tauc gap": {"bar": "missed, with an error in a change of 23%, against a bar of 9% and 39% for predicting no change", "least_change_taken_as_resolved": "26%"}, "mean bond length": {"bar": "missed, with an error in a change of 2.7% among films, against a bar of 2% and 22% for predicting no change", "least_change_taken_as_resolved": "4%"}, "mean coordination number": {"bar": "missed, with an error in a change of 13% (15% among films), against a bar of 10% and 69% for predicting no change", "least_change_taken_as_resolved": "17%"}}}, "atoms_in_the_cell": {"O": 65, "Sr": 10, "Ta": 22}, "density_g_per_cm3": 6.729, "youngs_modulus_gpa": 57.129, "mean_coordination": 5.938, "mean_bond_length_angstrom": 2.189, "formation_energy_ev_per_atom": -3.148, "bulk_modulus_gpa": 54.134, "shear_modulus_gpa": 21.573, "failures": [], "structure_from_the_learned_potential": {"cubic_cell_side_angstrom": 11.37, "positions_angstrom": {"O": [[11.171, 5.174, 6.819], [8.828, 7.704, 1.494], [0.042, 8.55, 2.3], [4.718, 7.518, 1.106], [1.888, 8.055, 11.007], [2.572, 9.987, 1.655], [4.461, 2.915, 10.152], [4.132, 9.331, 10.505], [10.115, 1.466, 10.507], [1.816, 0.632, 6.84], [9.587, 1.495, 2.37], [3.752, 0.02, 3.645], [7.031, 1.788, 1.269], [4.807, 1.228, 7.328], [6.594, 4.741, 10.108], [10.455, 3.673, 0.559], [3.931, 8.705, 7.53], [0.203, 6.336, 0.841], [3.352, 6.562, 5.818], [2.613, 3.928, 6.44], [6.746, 0.364, 3.552], [11.114, 3.5, 4.732], [0.991, 3.968, 9.064], [5.301, 4.651, 1.454], [3.444, 5.419, 8.328], [10.617, 11.224, 7.473], [8.048, 4.714, 1.297], [3.434, 5.452, 10.996], [4.407, 0.473, 0.733], [10.464, 9.572, 5.479], [5.118, 6.889, 9.732], [10.744, 9.194, 11.09], [8.985, 10.144, 3.024], [8.724, 10.747, 0.616], [0.633, 2.339, 2.456], [5.259, 3.843, 7.928], [9.3, 1.523, 5.042], [5.916, 0.373, 9.826], [7.645, 3.533, 6.271], [10.415, 5.541, 2.956], [9.083, 8.912, 8.208], [1.614, 10.837, 10.184], [4.655, 8.788, 3.718], [2.37, 7.725, 3.002], [9.403, 5.976, 10.61], [0.526, 6.635, 4.657], [1.104, 9.263, 7.514], [0.518, 0.456, 4.564], [2.135, 9.424, 5.199], [1.372, 2.012, 11.237], [1.487, 6.86, 7.896], [6.301, 10.429, 1.547], [0.046, 11.158, 1.192], [9.982, 2.583, 7.694], [7.536, 8.938, 5.896], [7.44, 2.121, 8.541], [4.874, 2.443, 2.731], [6.855, 9.266, 10.379], [7.287, 3.673, 3.713], [6.076, 6.059, 6.588], [6.593, 6.296, 3.799], [2.03, 5.194, 2.534], [8.048, 0.083, 7.062], [8.835, 5.788, 5.294], [5.022, 4.238, 5.039]], "Sr": [[2.988, 3.348, 1.035], [4.227, 6.177, 3.189], [0.756, 1.466, 8.881], [7.05, 8.675, 3.598], [10.999, 7.622, 9.343], [3.408, 1.772, 5.458], [6.273, 8.277, 7.973], [7.005, 6.782, 0.098], [8.686, 11.051, 9.624], [9.0, 3.637, 9.714]], "Ta": [[9.88, 9.216, 1.482], [1.53, 4.926, 7.673], [0.609, 10.698, 6.315], [3.717, 7.421, 10.98], [7.031, 5.049, 5.089], [8.096, 0.268, 2.158], [5.1, 0.624, 2.458], [8.99, 9.828, 6.598], [10.617, 5.309, 5.004], [0.852, 6.589, 2.655], [8.575, 1.98, 6.75], [1.255, 9.861, 0.231], [4.396, 5.104, 6.576], [6.674, 3.569, 1.97], [5.567, 1.97, 8.751], [9.921, 5.379, 0.949], [11.183, 1.678, 0.689], [2.467, 8.127, 6.741], [3.023, 9.473, 3.445], [5.527, 10.388, 11.078], [4.798, 4.788, 9.716], [10.859, 1.815, 3.883]]}}, "structure_relaxed_by_dft": {"cubic_cell_side_angstrom": 11.332, "positions_angstrom": {"O": [[11.108, 5.18, 6.83], [8.805, 7.691, 1.532], [0.07, 8.552, 2.308], [4.687, 7.56, 1.077], [1.862, 8.042, 10.933], [2.575, 9.946, 1.613], [4.465, 2.878, 10.165], [4.138, 9.294, 10.357], [10.082, 1.473, 10.458], [1.804, 0.64, 6.786], [9.567, 1.535, 2.342], [3.707, 0.059, 3.599], [7.003, 1.785, 1.249], [4.796, 1.203, 7.358], [6.621, 4.666, 10.101], [10.44, 3.669, 0.565], [3.933, 8.639, 7.486], [0.234, 6.309, 0.882], [3.295, 6.502, 5.792], [2.579, 3.872, 6.472], [6.693, 0.388, 3.551], [11.041, 3.493, 4.733], [0.9, 3.995, 9.091], [5.272, 4.699, 1.401], [3.426, 5.376, 8.326], [10.549, 11.169, 7.41], [8.034, 4.714, 1.312], [3.396, 5.456, 10.951], [4.384, 0.427, 0.688], [10.45, 9.495, 5.434], [5.138, 6.822, 9.698], [10.691, 9.174, 11.062], [8.968, 10.145, 3.048], [8.698, 10.725, 0.644], [0.669, 2.336, 2.441], [5.253, 3.83, 7.939], [9.267, 1.438, 4.992], [5.997, 0.356, 9.825], [7.621, 3.478, 6.214], [10.346, 5.546, 2.981], [9.042, 8.85, 8.171], [1.593, 10.815, 10.109], [4.65, 8.797, 3.7], [2.377, 7.713, 2.993], [9.379, 5.981, 10.589], [0.502, 6.646, 4.689], [1.096, 9.238, 7.489], [0.524, 0.417, 4.505], [2.133, 9.394, 5.177], [1.375, 2.032, 11.171], [1.49, 6.84, 7.906], [6.29, 10.41, 1.557], [0.052, 11.142, 1.193], [9.983, 2.549, 7.629], [7.517, 8.888, 5.853], [7.456, 2.122, 8.506], [4.857, 2.468, 2.663], [6.867, 9.184, 10.374], [7.236, 3.649, 3.676], [6.03, 6.024, 6.563], [6.573, 6.254, 3.766], [2.027, 5.164, 2.616], [7.984, 0.05, 7.042], [8.762, 5.789, 5.338], [4.991, 4.174, 5.047]], "Sr": [[2.924, 3.386, 1.063], [4.224, 6.189, 3.17], [0.765, 1.471, 8.827], [7.038, 8.618, 3.563], [10.95, 7.586, 9.315], [3.453, 1.779, 5.454], [6.27, 8.247, 7.939], [6.996, 6.755, 0.1], [8.667, 10.998, 9.604], [9.044, 3.661, 9.634]], "Ta": [[9.854, 9.216, 1.516], [1.501, 4.91, 7.686], [0.607, 10.653, 6.255], [3.693, 7.414, 10.9], [6.982, 5.002, 5.076], [8.067, 0.304, 2.181], [5.077, 0.634, 2.413], [8.975, 9.78, 6.561], [10.54, 5.305, 5.013], [0.86, 6.583, 2.704], [8.56, 1.925, 6.71], [1.236, 9.845, 0.204], [4.349, 5.069, 6.575], [6.624, 3.577, 1.927], [5.586, 1.96, 8.763], [9.897, 5.379, 0.972], [11.149, 1.704, 0.678], [2.444, 8.089, 6.711], [3.01, 9.476, 3.42], [5.524, 10.323, 11.038], [4.81, 4.755, 9.719], [10.837, 1.812, 3.861]]}}, "run_times": ["melt and quench on the learned potential PET-MAD-S 1.6 (with VASP's single points, to correct its pressure), 4 runs (97 atoms): 5,603 to 6,103 s each on 4 vCPUs (AMD EPYC, Intel Xeon).", "r²SCAN+rVV10 relaxation in VASP, 6 runs (97 to 99 atoms): 353 to 2,079 s each on 16 vCPUs (AMD EPYC, Intel Xeon).", "r²SCAN response to a field in VASP, 4 runs (97 to 99 atoms): 1,076 to 1,367 s each on 16 vCPUs (AMD EPYC, Intel Xeon).", "r²SCAN+rVV10 force constants in VASP, 4 runs (97 to 99 atoms): 404 to 611 s each on 16 vCPUs (AMD EPYC, Intel Xeon).", "r²SCAN+rVV10 elastic constants in VASP, 6 runs (97 to 99 atoms): 719 to 1,554 s each on 16 vCPUs (AMD EPYC, Intel Xeon).", "HSE06 levels in VASP, 4 runs (97 to 99 atoms): 171 to 389 s each on 16 vCPUs (AMD EPYC, Intel Xeon).", "r²SCAN optical spectrum in VASP, 4 runs (97 to 99 atoms): 408 to 1,042 s each on 16 vCPUs (AMD EPYC, Intel Xeon).", "melt and quench on the learned potential PET-MAD-S 1.6, 2 runs (99 atoms): 3,950 to 7,600 s each on 4 vCPUs (AMD EPYC, Intel Xeon)."]}